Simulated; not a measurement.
{"formula": "Ag2AuSnS4", "space_group": "I-42m", "property": "Mössbauer parameters", "of": {"nucleus": "119Sn"}, "method": {"name": "r²SCAN", "program": "dft", "known_error": "In our tests its isomer shifts missed 27 measured ones by 0.12 mm/s on average, and its splittings were typically a quarter off, and too large for tin(II)."}, "notes": ["The parameters are for atoms at rest. Velocities are for the γ ray of 23.87 keV. The splitting has the sign of eQVzz, for the excited level's tabulated quadrupole moment Q of −132 mb (Stone, IAEA, INDC(NDS)-0833, 2021).", "The isomer shift is against CaSnO₃ or SnO₂, from the density at the nucleus by a straight line that is fitted to the measured shifts of 27 sites. How well it ranks similar crystals hasn't been tested.", "Spin–orbit coupling is left out, which can move the gradients at and beside Au and Sn. In our tests it moved some heavy elements' by next to nothing, and Bi's in Bi₂Se₃ by over half."], "values": {"sites": {"Sn": {"isomer_shift_mm_per_s": 1.56, "quadrupole_splitting_mm_per_s": -0.03, "Vzz_1e21_V_per_m2": 0.41, "asymmetry": 0, "Vzz_axis": "along c"}}}, "structure": {"cell": {"a": 5.736, "c": 11.495}, "sites": [["Ag", "4d", 0, 0.5, 0.25], ["Au", "2a", 0, 0, 0], ["Sn", "2b", 0, 0, 0.5], ["S", "8i", 0.2464, 0.2464, 0.3794]], "relaxed_in": "r²SCAN", "starting_structure": "a calculated one from the Alexandria database"}, "ground_state": {"method": "r²SCAN", "program": "dft", "energy_above_hull_meV_per_atom": 102, "magnetic_order": "none"}, "notes_on_the_results": {"notes": ["By Löwdin's projections, Sn's valence shell holds 1.22 s and 1.95 p electrons, of which the p orbital along the axis of Vzz holds 0.65 electrons, and the two across it 0.65 each on average. These counts move charge from anions to cations, so they compare only between sites with like neighbours, and to about 0.03 electron. In our tests an imbalance of under 0.2 electron followed the gradient poorly. In a few test crystals an s electron was worth about +3.6 mm/s of shift, and a p electron −0.4."]}, "run_times": {"this_property": ["r²SCAN single point with electric field gradients (8 atoms, 2,000 k-points): 16 s on 16 vCPUs (AMD EPYC).", "r²SCAN single point with electric field gradients (8 atoms, 972 k-points): 53 s on 4 vCPUs (Intel Xeon).", "r²SCAN single point (8 atoms, 432 k-points): 38 s on 4 vCPUs (Intel Xeon).", "Together these used 10 vCPU-minutes."]}}